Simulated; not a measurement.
{"formula": "C17H12F12N12", "space_group": "I-4", "property": "effective masses", "method": {"name": "r²SCAN+rVV10 without spin–orbit coupling or phonons, as the bare bands' conductivity masses, averaged over each edge's carriers at 300 K", "program": "The DFT code and BoltzTraP2 26.3.1"}, "notes": ["A carrier's mass is the harmonic mean over directions.", "The distance to the next band is the least at one k-point, among the states within 0.1 eV of the edge.", "A density-of-states mass gives the effective density of states at 300 K, and can lie under the conductivity mass where a band isn't parabolic.", "Values are capped at 50 mₑ. A heavier mass is only rough, and the interpolation's noise can make it far too light.", "Coordinates of k are in the reciprocal axes of the conventional cell.", "The remaining notes are on the crystal's structure and ground state.", "In a crystal of molecules, the gap in r²SCAN+rVV10 was typically 35 to 45% narrower than by G₀W₀ in our tests."], "values": {"electron_mass_mₑ": "over 50", "electron_masses_by_direction_mₑ": {"in the ab plane": "over 50", "along c": 24}, "electron_density_of_states_mass_mₑ": 17, "effective_density_of_conduction_states_at_300_K_per_cm3": 1.8e+21, "conduction_bottom_at": "zone-boundary point k = (0.5, 0.5, 0.5)", "distance_to_the_next_conduction_band_eV": 0.14, "hole_mass_mₑ": 32, "hole_masses_by_direction_mₑ": {"in the ab plane": 31, "along c": 34}, "hole_density_of_states_mass_mₑ": 16, "effective_density_of_valence_states_at_300_K_per_cm3": 1.6e+21, "valence_top_at": "near k = (1, 0, 0.26)", "distance_to_the_next_valence_band_eV": 0.0}, "structure": {"cell": {"a": 11.66, "c": 7.951}, "sites": [["C", "2a", 0, 0, 0], ["C", "8g", 0.0293, 0.3036, 0.4546], ["C", "8g", 0.0665, 0.9198, 0.8809], ["C", "8g", 0.0993, 0.7102, 0.9285], ["C", "8g", 0.154, 0.3223, 0.473], ["H", "8g", 0.0091, 0.8859, 0.7852], ["H", "8g", 0.032, 0.1342, 0.1821], ["H", "8g", 0.0341, 0.682, 0.8425], ["N", "8g", 0.1186, 0.8214, 0.9621], ["N", "8g", 0.1664, 0.2045, 0.9249], ["N", "8g", 0.2315, 0.2602, 0.3849], ["F", "8g", -0.007, 0.3199, 0.2954], ["F", "8g", -0.0021, 0.1957, 0.4963], ["F", "8g", 0.03, 0.6239, 0.5534]], "relaxed_in": "r²SCAN+rVV10", "starting_structure": "a measured one from the Crystallography Open Database"}, "ground_state": {"method": "r²SCAN+rVV10", "program": "dft", "energy_above_hull_meV_per_atom": 316, "magnetic_order": "none"}, "notes_on_the_results": {"notes": ["Electrons, whose edge lies at the zone-boundary point k = (0.5, 0.5, 0.5): 150 mₑ in the ab plane and 24.0 along c, with a harmonic mean of 54. Their density-of-states mass, with all bands and valleys, is 17.4 mₑ. At the edge's own wavevector, the next band lies 0.21 eV higher. Among the states within 0.1 eV of the edge, that vertical distance falls to about 0.14 eV.", "The remaining notes are on the crystal's structure and ground state.", "Its volume ends 7% smaller than in the measured structure from which it began. The calculation leaves out thermal and zero-point expansion."], "on_the_method": {"known_error": "We have no test on crystals of molecules or on bands as narrow as its electrons' and holes', whose masses depend strongly on the functional, and whose real carriers often hop as small polarons."}}, "run_times": {"this_property": ["r²SCAN+rVV10 single point with band energies, 5 runs (53 atoms, 3×3×3 k-mesh): from 10 s (bands at 1 k-point) to 2.8 min (bands at 320 k-points) on 16 vCPUs (Intel Xeon), summing to 7.2 min.", "BoltzTraP2, band interpolation and Boltzmann transport (53 atoms, 12 bands, 63 irreducible k-points): 3 s on 4 vCPUs (AMD EPYC).", "Together these used 1.9 vCPU-hours."]}}